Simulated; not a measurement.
{"formula": "Rb3SiTe3", "space_group": "C2/m", "property": "orbital make-up of the electronic states", "method": {"name": "r²SCAN+rVV10, with Löwdin's projections of the states", "program": "our DFT code", "known_error": "In our tests on 61 crystals, our DFT code and VASP agreed within 0.05 eV on a centre and 1 point on a share nine times in ten, but another choice of orbitals often changes a share by 10 to 60% of itself, and typically moves a centre by 0.1 eV, or by 0.3 for an early metal's d and 0.7 for a metal's p."}, "notes": ["Our DFT code projects the states on free atoms' orbitals, made orthogonal by Löwdin's method, and our own script averages over energy, so counts and shares are approximate.", "A shell's centre is the mean energy of the middle 80% of its filled states, over all its element's atoms, and its marks are the means around their 10% and 90% points. Its count includes its share of the bonds, so a formally empty shell has one too.", "Energies are from the valence-band top, and states are counted down to −17 eV. A shell may have gaps between its marks, so its centre is a mean and needn't be a level. Weight in a distant band can pull a mark far out, and the centre too.", "The shares of the highest filled and the lowest empty state are means over any states that are degenerate with them. Those within 0.3 eV can differ, since a flatter band nearby can outweigh that state.", "These states are calculated without spin–orbit coupling, which would split Rb 4p and Te 5p.", "The remaining notes are on the crystal's structure and ground state.", "The gap in r²SCAN+rVV10 is typically 20 to 30% too narrow, by our tests."], "caution": "Some of these results are doubtful; see the notes after them.", "structure": {"cell": {"a": 9.866, "b": 14.046, "c": 9.05, "beta": 116.32}, "sites": [["Rb", "4e", 0.25, 0.25, 0], ["Rb", "4h", 0, 0.1618, 0.5], ["Rb", "4i", 0.2868, 0, 0.3244], ["Si", "4i", 0.3949, 0, 0.8638], ["Te", "4i", 0.1436, 0, 0.8776], ["Te", "8j", 0.0941, 0.3535, 0.2921]], "relaxed_in": "r²SCAN+rVV10", "starting_structure": "a calculated one from the Open Quantum Materials Database"}, "values": {"filled_shells": {"Rb 4p": {"electrons_per_atom": 6.0, "centre_eV": -11.07, "lower_mark_eV": -11.4, "upper_mark_eV": -10.7}, "Si 3p": {"electrons_per_atom": 2.5, "centre_eV": null, "lower_mark_eV": null, "upper_mark_eV": -1.8}, "Te 5s": {"electrons_per_atom": 1.8, "centre_eV": -9.99, "lower_mark_eV": -11.5, "upper_mark_eV": -6.8}, "Te 5p": {"electrons_per_atom": 4.9, "centre_eV": -1.25, "lower_mark_eV": -3.5, "upper_mark_eV": -0.4}}, "shares_within_0.3_eV_of_the_valence_band_top_percent": {"Te 5p": 96, "Si 3p": 1, "the rest": 3}, "shares_within_0.3_eV_of_the_conduction_band_bottom_percent": {"Te 5p": 39, "Te 5s": 6, "Si 3p": 3, "the rest": 52}, "shares_of_the_highest_filled_state_percent": {"Te 5p": 99, "the rest": 1}, "shares_of_the_lowest_empty_state_percent": {"Te 5p": 35, "Te 5s": 7, "Si 3p": 3, "the rest": 55}}, "ground_state": {"method": "r²SCAN+rVV10", "program": "our DFT code", "energy_above_hull_meV_per_atom": 0, "magnetic_order": "none"}, "notes_on_the_results": {"notes": ["Part of Si 3p lies far down, among the s bands, which pull its lower mark down to −10.1 eV, and can pull its centre too, which comes out at −4.17 eV, so neither is given as a value.", "The highest energy at which Rb 4p holds most of the states is −10.55 eV, with no empty range between that and the next filled states.", "The rest of the states lies in shells that aren't named, such as most elements' outer s, or in no orbital, as between the atoms. At the conduction-band bottom it is so large that the named shells are a poor description. Most metals' empty p shells aren't projected on, so their neighbours' counts and shares take in part of that weight.", "The remaining notes are on the crystal's structure and ground state.", "Learned potentials relaxed some other structures of this formula and put them higher, and DFT didn't calculate them, so one may still be lower."]}, "run_times": {"this_property": ["Our DFT code, r²SCAN+rVV10 single point with density of states (14 atoms, 48 k-points, 448-point k-mesh for the density of states): 72 s on 16 vCPUs (Intel Xeon)."]}}